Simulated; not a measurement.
{"material": "amorphous SiO₂", "defect": "I in place of O", "method": "These results are calculated by density functional theory, in the hybrid HSE06 unless a key names another functional. The film is modelled by 6 periodic cells, with no surface, which were chosen from 12 for a low energy, a wide gap and few dangling bonds. First the learned potential PET-MAD-S 1.6 quenched them from the melt at about 80 K/ps, with springs to keep hot anions from pairing. r²SCAN then aged each by keeping whichever of over 100 local disturbances lowered it, and r²SCAN+rVV10 relaxed it to zero stress. Plain r²SCAN then relaxed its atoms once more. Each site is a random O atom of a cell. The film only relaxes about the defect, and isn't melted or annealed with it, so an impurity that was there during growth may be bonded otherwise. Our plane-wave PAW DFT code relaxed each charge at fixed volume and spin, first in r²SCAN (500 eV) from distorted starts and from the neighbouring charges' structures, and then in HSE06 (450 eV) from the best of those, at the k-point (¼, ¼, ¼), with Γ too for the band edges. Spin–orbit coupling and zero-point motion are left out. Charged cells have Kumagai and Oba's correction, and vertical levels that of Gake et al., both in our own code, with the film's dielectric constants from perturbation theory in r²SCAN, at Γ in one to three of its cells.", "known_error": "In our tests, mostly on vacancies, H and main-group guests in oxides and nitrides, a site's thermodynamic level in HSE06 moved by 0.05 eV in VASP at the same structures (root mean square), by 0.2 in a cell four times as large, and by 0.2 with 60% more starts, which moved a mean of six sites by 0.1. Most hardly moved, and a few by 1 eV or more. Those starts moved HSE06's vertical levels by 0.4 eV, and formation energies in both HSE06 and r²SCAN by 0.2, apart from two sites in Si₃N₄. Where we compared them, HSE06's gaps of such cells lay from about 1.5 eV under measured ones (SiO₂ and AlN) to about 1 over (Nb₂O₅), so whether a level near an edge is in a real film's gap isn't settled.", "check_against_measurements": "In HSE06, eleven vertical levels in amorphous oxides were 0.9 eV from measured absorption, photoemission and detrapping energies (root mean square), which misses our bar of 0.6, though an absorption also has the attraction that these leave out. The error in a change was 1.2 eV, against 2.1 for predicting none. HSE06's thermodynamic levels in two silicate glasses failed against redox potentials in melts: under 80% of pairs were in order, and changes were worse than predicting none. A melt compensates each charge and these cells don't, and the errors follow the defect's charge, by about 1 eV for each unit.", "warnings": ["Some of these results are doubtful; see the notes after them."], "definitions": "A level is the Fermi level at which two relaxed charges are equal in energy, whatever barrier lies between them. A vertical level keeps the atoms of its first charge, and has no attraction between electron and hole. Each method's edges are its own highest filled and lowest empty levels of the same cell with nothing added. They can be tail states, and they and the film's own traps can lie on the miscoordinated atoms that a fast quench leaves. U is the level at which a charge gains an electron less that at which it loses one. It is given only at sites where every carrier is on or beside the defect, so its mean needn't be the difference of the mean levels. A carrier counts as spread if under about half of it lies in a sphere of 15 atoms' volume. So small a cell can't hold a shallow, hydrogen-like state. A state with no unpaired electron is spin-restricted. Each method has its own state of each charge, which is the lowest that it found, except that one with a spread carrier has to be 0.7 eV lower to count, and one with a carrier trapped elsewhere 0.5 eV. Charges that weren't tried can be lower, as the film itself can trap further carriers. A bond is any contact within 0.45 Å of the covalent radii's sum that no third atom bridges at over 80°. Formation energies have the Fermi level at the method's own valence edge, and exchange atoms with solid I₂ and O₂ molecules. They leave out what the glass itself gained, where undoing the defect shows a gain. An atom's spin or share is that in its Voronoi cell.", "charges_tried": ["+1", "0", "−1"], "site": "2 of 6", "place_angstrom": [9.48, 6.71, 3.33], "bonds_of_the_O_that_was_there_in_r2scan": "Si at 1.62, Si at 1.63 Å", "the_host_cells_atoms_by_number_of_bonds_in_r2scan": {"O": {"2": 72}, "Si": {"4": 36}}, "structure_before_relaxing_made_from_the_r2scan_host": {"lattice_angstrom": [[11.727, 0.015, -0.007], [0.015, 11.403, 0.171], [-0.007, 0.171, 11.573]], "positions_angstrom": {"O1": [3.82, 2.45, 1.67], "O2": [4.86, 1.62, 11.24], "O3": [5.85, 9.45, 1.54], "O4": [7.17, 10.68, 3.38], "O5": [0.85, 3.22, 7.81], "O6": [8.36, 8.76, 2.03], "O7": [6.43, 3.31, 5.99], "O8": [9.11, 4.17, 11.43], "O9": [11.18, 3.27, 10.03], "O10": [3.22, 9.47, 1.35], "O11": [8.32, 3.77, 4.19], "O12": [1.16, 5.36, 11.24], "O13": [7.91, 1.78, 7.53], "O14": [8.79, 6.46, 0.84], "O15": [11.63, 5.28, 2.88], "O16": [5.78, 6.83, 11.23], "O17": [3.09, 5.37, 9.44], "O18": [7.32, 2.04, 10.7], "O19": [3.64, 5.29, 0.4], "O20": [8.17, 5.28, 6.36], "O21": [9.35, 11.15, 6.89], "O22": [2.46, 0.52, 0.26], "O23": [4.16, 6.84, 4.23], "O24": [1.59, 3.27, 2.78], "O25": [9.71, 1.6, 11.51], "O26": [4.35, 0.02, 2.32], "O27": [10.11, 4.2, 7.78], "O28": [1.82, 3.36, 5.32], "O29": [9.74, 2.1, 5.67], "O30": [3.39, 2.97, 7.4], "O31": [10.5, 1.63, 8.13], "O32": [2.71, 7.66, 7.98], "O33": [7.91, 6.12, 9.99], "O34": [2.26, 5.29, 6.94], "O35": [10.15, 9.5, 11.03], "O36": [11.37, 3.28, 1.02], "O37": [10.45, 6.17, 10.46], "O38": [6.07, 1.78, 3.05], "O39": [0.41, 8.67, 6.94], "O40": [2.91, 10.07, 10.35], "O41": [8.49, 11.21, 10.05], "O42": [2.39, 10.21, 7.74], "O43": [5.48, 5.63, 2.1], "O44": [10.49, 5.0, 5.21], "O45": [3.56, 0.79, 8.89], "O46": [9.61, 8.83, 5.98], "O47": [8.69, 1.38, 3.32], "O48": [3.83, 4.37, 3.79], "O49": [10.86, 8.05, 1.54], "O50": [5.88, 4.16, 11.47], "O51": [2.65, 8.63, 5.55], "O52": [0.72, 6.24, 8.84], "O53": [0.58, 7.9, 10.9], "O54": [0.8, 9.96, 0.5], "O55": [4.88, 9.89, 8.46], "O56": [7.2, 9.56, 7.13], "O57": [11.51, 7.32, 4.8], "O58": [6.25, 5.4, 4.52], "O59": [7.83, 11.16, 0.94], "O60": [7.63, 8.71, 10.56], "O61": [7.03, 0.81, 5.27], "O62": [10.34, 6.71, 7.13], "O63": [10.8, 2.86, 3.47], "O64": [5.33, 1.24, 7.14], "O65": [3.54, 1.84, 4.09], "O66": [5.32, 2.93, 9.14], "O67": [4.46, 9.29, 3.81], "O68": [5.12, 8.33, 6.26], "O69": [9.31, 9.15, 8.58], "O70": [6.15, 7.63, 8.66], "O71": [2.7, 3.19, 10.94], "Si72": [8.33, 0.85, 11.11], "Si73": [0.28, 6.41, 10.38], "Si74": [0.06, 3.68, 2.53], "Si75": [5.88, 2.74, 10.65], "Si76": [4.47, 9.85, 2.3], "Si77": [10.8, 6.07, 4.03], "Si78": [5.82, 8.86, 7.63], "Si79": [11.47, 8.79, 0.22], "Si80": [9.37, 1.3, 7.03], "Si81": [6.67, 1.8, 6.49], "Si82": [3.46, 10.57, 8.91], "Si83": [10.33, 3.1, 11.4], "Si84": [8.88, 9.63, 10.06], "Si85": [6.84, 7.34, 10.1], "Si86": [11.11, 3.1, 8.43], "Si87": [3.4, 1.83, 0.23], "Si88": [8.82, 9.66, 7.13], "Si89": [2.02, 8.8, 7.04], "Si90": [7.33, 9.98, 1.93], "Si91": [4.92, 5.55, 3.63], "Si92": [2.36, 10.31, 0.25], "Si93": [4.12, 8.26, 4.99], "Si94": [10.93, 7.91, 6.2], "Si95": [4.49, 1.52, 2.82], "Si96": [7.23, 0.81, 3.68], "Si97": [7.3, 4.45, 5.26], "Si98": [9.41, 2.56, 4.17], "Si99": [9.04, 5.75, 11.09], "Si100": [2.69, 3.24, 3.97], "Si101": [2.24, 6.15, 8.3], "Si102": [2.64, 4.81, 10.9], "Si103": [4.38, 2.0, 8.19], "Si104": [9.36, 7.51, 1.93], "Si105": [5.25, 5.38, 0.51], "Si106": [9.77, 5.28, 6.65], "Si107": [2.07, 3.68, 6.87], "I108": [9.48, 6.71, 3.33]}}, "gap_in_hse06_ev": 7.51, "gap_in_r2scan_ev": 6.36, "levels": [{"charges": "+1/0", "above_valence_edge_in_hse06_ev": 4.94, "below_conduction_edge_in_hse06_ev": 2.57, "above_valence_edge_in_r2scan_ev": 3.9, "notes_on_hse06": ["Here a carrier lies mainly on the film's atoms beyond the defect's first neighbours at charge 0, in a trap that the film has anyway or that the defect made."]}, {"charges": "0/−1", "above_valence_edge_in_hse06_ev": 4.6, "below_conduction_edge_in_hse06_ev": 2.91, "above_valence_edge_in_r2scan_ev": 3.79, "notes_on_hse06": ["Here a carrier lies mainly on the film's atoms beyond the defect's first neighbours at charge 0, in a trap that the film has anyway or that the defect made."]}, {"charges": "+1/−1", "above_valence_edge_in_hse06_ev": 4.77, "below_conduction_edge_in_hse06_ev": 2.74, "above_valence_edge_in_r2scan_ev": 3.85}], "vertical_levels": [{"from_charge": "+1", "to_charge": "0", "above_valence_edge_in_hse06_ev": 7.13, "below_conduction_edge_in_hse06_ev": 0.38}, {"from_charge": "−1", "to_charge": "0", "above_valence_edge_in_hse06_ev": 2.91, "below_conduction_edge_in_hse06_ev": 4.6}], "states_in_hse06": [{"charge": "+1", "unpaired_electrons": 0, "lowest_of_the_charges_tried_at_fermi_levels": "below 4.77 eV", "formation_energy_in_r2scan_ev": 3.08, "correction_included_in_hse06_ev": 0.65, "bonds_of_the_added_I": "Si at 2.46, Si at 2.55 Å", "unpaired_electrons_tried_in_either_method": [0], "starts": {"HSE06": 1, "r²SCAN": 8}, "largest_force_ev_per_angstrom": 0.034, "relaxed_positions_of_atoms_that_moved_over_0.15_angstrom": {"O3": [5.73, 9.54, 1.44], "O6": [8.33, 9.13, 1.55], "O7": [6.49, 3.18, 6.07], "O13": [7.94, 1.62, 7.57], "O14": [8.91, 6.65, 0.65], "O15": [11.48, 5.25, 2.93], "O18": [7.32, 2.19, 10.47], "O25": [9.6, 1.69, 11.56], "O27": [10.01, 4.11, 7.92], "O30": [3.32, 2.86, 7.3], "O37": [10.51, 6.17, 10.3], "O38": [5.99, 1.74, 3.17], "O44": [10.58, 4.83, 5.41], "O49": [10.89, 8.25, 1.59], "O52": [0.84, 6.34, 8.84], "O54": [0.78, 10.09, 0.36], "O57": [11.56, 7.21, 4.91], "O58": [6.18, 5.24, 4.59], "O59": [7.49, 11.51, 0.89], "Si72": [8.22, 1.0, 11.06], "Si77": [10.9, 5.9, 4.26], "Si81": [6.69, 1.66, 6.55], "Si90": [7.16, 10.21, 1.76], "Si94": [10.98, 7.83, 6.33], "Si99": [9.09, 5.82, 10.94], "Si104": [9.32, 7.89, 1.56], "Si106": [9.74, 5.19, 6.78], "I108": [8.64, 6.95, 3.73]}}, {"charge": "0", "unpaired_electrons": 1, "carriers": "some trapped elsewhere in the film", "formation_energy_in_r2scan_ev": 6.98, "bonds_of_the_added_I": "Si at 2.37 Å", "atoms_with_most_spin": [{"atom": "Si77", "spin": 0.66, "from_the_added_atom_angstrom": 4.0, "bonds": "O at 1.63, O at 1.64, O at 1.65 Å"}], "other_minima": [{"uncorrected_energy_over_this_in_hse06_ev": 1.35, "unpaired_electrons": 1}], "unpaired_electrons_tried_in_either_method": [1], "starts": {"HSE06": 3, "r²SCAN": 17}, "largest_force_ev_per_angstrom": 0.01, "relaxed_positions_of_atoms_that_moved_over_0.15_angstrom": {"O3": [5.76, 9.57, 1.38], "O5": [0.7, 3.18, 7.81], "O6": [8.4, 9.28, 1.34], "O7": [6.58, 3.18, 5.91], "O8": [9.13, 4.32, 11.53], "O13": [7.77, 1.59, 7.58], "O14": [8.88, 6.69, 0.78], "O15": [11.44, 5.18, 2.96], "O18": [7.36, 2.23, 10.44], "O25": [9.59, 1.71, 11.6], "O27": [10.0, 4.24, 7.96], "O29": [9.58, 2.22, 5.76], "O30": [3.24, 2.98, 7.48], "O31": [10.35, 1.65, 8.2], "O32": [2.82, 7.63, 7.85], "O34": [2.07, 5.28, 7.0], "O35": [10.24, 9.39, 10.93], "O41": [8.52, 11.24, 10.2], "O44": [10.78, 4.82, 5.48], "O49": [10.79, 8.33, 1.68], "O52": [0.79, 6.5, 8.94], "O53": [0.65, 7.84, 11.24], "O58": [6.18, 5.23, 4.55], "O59": [7.41, 11.63, 0.9], "O61": [6.91, 0.63, 5.29], "O63": [10.82, 2.69, 3.52], "O64": [5.18, 1.3, 7.05], "O67": [4.53, 9.15, 3.69], "O69": [9.37, 9.31, 8.58], "Si72": [8.22, 1.03, 11.08], "Si77": [11.75, 5.71, 4.48], "Si90": [7.18, 10.25, 1.7], "Si104": [9.21, 7.94, 1.74], "I108": [8.22, 7.38, 3.81]}}, {"charge": "−1", "unpaired_electrons": 0, "carriers": "on or beside the defect", "lowest_of_the_charges_tried_at_fermi_levels": "above 4.77 eV", "formation_energy_in_r2scan_ev": 10.78, "correction_included_in_hse06_ev": 0.14, "bonds_of_the_added_I": "Si at 2.76 Å", "shortest_new_or_shortened_unbridged_contacts_between_the_films_cations": ["Si77–Si104 at 2.39 Å"], "unpaired_electrons_tried_in_either_method": [0, 2], "starts": {"HSE06": 1, "r²SCAN": 15}, "largest_force_ev_per_angstrom": 0.05, "relaxed_positions_of_atoms_that_moved_over_0.15_angstrom": {"O5": [0.98, 3.2, 7.93], "O6": [8.65, 9.02, 1.77], "O7": [6.39, 3.19, 6.19], "O9": [11.0, 3.41, 9.9], "O11": [8.13, 3.65, 4.25], "O14": [8.82, 6.5, 0.99], "O20": [8.1, 5.15, 6.4], "O24": [1.43, 3.1, 2.81], "O27": [10.3, 4.17, 7.41], "O30": [3.46, 2.87, 7.26], "O31": [10.62, 1.66, 8.02], "O44": [10.2, 5.21, 4.86], "O48": [3.52, 4.43, 3.69], "O57": [11.44, 7.41, 4.63], "O58": [5.9, 5.0, 4.66], "O59": [7.74, 11.33, 0.94], "O62": [10.33, 6.68, 6.97], "O63": [10.6, 2.97, 3.31], "O64": [5.44, 1.09, 7.3], "Si77": [10.69, 6.28, 3.68], "Si81": [6.73, 1.69, 6.59], "Si91": [4.75, 5.47, 3.65], "Si97": [7.16, 4.33, 5.35], "Si99": [9.05, 5.83, 11.22], "Si100": [2.54, 3.19, 3.97], "Si104": [9.45, 7.57, 2.1], "Si106": [9.72, 5.3, 6.41], "I108": [7.56, 7.48, 4.11]}}], "notes_on_the_results": {"warnings": ["HSE06 often shares a hole between two O in silica, as at five of our six sites of Al there, where spin resonance finds it on one."]}}